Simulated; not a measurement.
{"formula": "Sr3WO6", "space_group": "C2/m", "property": "Seebeck coefficient against doping and temperature", "of": {"carriers": "holes"}, "method": {"name": "Boltzmann equation at a constant relaxation time, on r²SCAN's bands with spin–orbit coupling", "program": "The DFT code and BoltzTraP2 26.3.1", "known_error": "In our only tests with gaps over 1 eV in r²SCAN, on three oxides and TiCoSb, whose gaps reach 2.2 eV, it fell short of all 14 measured coefficients, typically by a third."}, "notes": ["BoltzTraP2 interpolated the bands from 178 k-points that symmetry leaves distinct, and misses further points near the edges by about 1 meV.", "Each mass is that of one parabolic band with as many holes and the same conductivity or Seebeck coefficient.", "The values without an axis are for grains of all orientations side by side. In so low a symmetry the axes are the conductivity's principal ones, which are found anew at each doping and temperature.", "While one sign of carrier conducts, the coefficient depends on how the relaxation time changes with energy, and not on its length. The second set of values has scattering in proportion to the density of states, which in doped crystals missed measurements by more, nearly always falling short, and sometimes had the wrong sign.", "Doping only moves the Fermi level in the static crystal's bands, which is crude at 10²¹ per cm³. Phonon drag and polarons are left out, and whether the crystal can be so doped or so heated isn't calculated.", "The remaining notes are on the crystal's structure and ground state.", "In a wide-gap oxide of Ti, V, Nb, Ta, Mo or W, the gap in r²SCAN is typically 0 to 15% below the measured edge of absorption, by our tests."], "caution": "Some of these results are doubtful; see the notes after them.", "values": {"net_doping_per_cm3": [1e+18, 1e+19, 1e+20, 1e+21], "seebeck_coefficient_microvolt_per_K": {"300 K": [645, 448, 260, 132], "600 K": [793, 595, 399, 219], "900 K": [856, 658, 460, 267]}, "seebeck_coefficient_with_scattering_by_density_of_states_microvolt_per_K": {"300 K": [564, 366, 176, 13], "600 K": [681, 483, 286, 105], "900 K": [757, 559, 362, 172]}, "seebeck_coefficient_by_axis_microvolt_per_K": {"best conducting": {"300 K": [652, 455, 268, 140], "600 K": [797, 599, 402, 220], "900 K": [853, 654, 456, 262]}, "second": {"300 K": [636, 438, 247, 112], "600 K": [779, 581, 385, 209], "900 K": [850, 651, 454, 263]}, "third": {"300 K": [647, 450, 263, 142], "600 K": [804, 606, 410, 230], "900 K": [868, 670, 472, 279]}}, "conductivity_over_relaxation_time_1e18_per_ohm_m_s": {"300 K": [0.0095, 0.095, 0.93, 7.3], "600 K": [0.0058, 0.058, 0.57, 5.1], "900 K": [0.0041, 0.041, 0.41, 3.8]}, "conductivity_over_relaxation_time_by_axis_1e18_per_ohm_m_s": {"best conducting": {"300 K": [0.012, 0.12, 1.1, 9.8], "600 K": [0.0076, 0.076, 0.75, 6.7], "900 K": [0.0053, 0.053, 0.53, 5.0]}, "second": {"300 K": [0.0099, 0.098, 0.95, 6.6], "600 K": [0.0053, 0.053, 0.52, 4.4], "900 K": [0.0036, 0.036, 0.35, 3.3]}, "third": {"300 K": [0.0071, 0.071, 0.69, 5.6], "600 K": [0.0046, 0.046, 0.45, 4.1], "900 K": [0.0034, 0.034, 0.34, 3.2]}}, "fermi_level_below_the_valence_band_top_eV": {"300 K": [-0.12, -0.06, 0.0, 0.09], "600 K": [-0.34, -0.22, -0.1, 0.03], "900 K": [-0.58, -0.4, -0.22, -0.04]}, "conductivity_mass_in_electron_masses": {"300 K": [3.0, 3.0, 3.0, 3.9], "600 K": [4.8, 4.8, 4.9, 5.6], "900 K": [6.9, 6.9, 6.9, 7.4]}, "seebeck_mass_in_electron_masses": {"300 K": [3.2, 3.3, 3.4, 5.1], "600 K": [5.1, 5.1, 5.2, 5.7], "900 K": [5.5, 5.5, 5.5, 5.6]}, "highest_power_factor_over_relaxation_time_1e10_W_per_m_K2_s": {"300 K": 13, "600 K": 24, "900 K": 27}, "doping_at_that_power_factor_per_cm3": {"300 K": 1e+21, "600 K": 1e+21, "900 K": 1e+21}, "seebeck_coefficient_at_that_power_factor_microvolt_per_K": {"300 K": 132, "600 K": 219, "900 K": 267}, "gap_of_these_bands_eV": 3.36}, "structure": {"cell": {"a": 10.099, "b": 5.902, "c": 5.984, "beta": 123.55}, "sites": [["Sr", "2a", 0, 0, 0], ["Sr", "4i", 0.2445, 0, 0.7233], ["W", "2d", 0, 0.5, 0.5], ["O", "4i", 0.2878, 0, 0.1789], ["O", "8j", 0.0637, 0.2712, 0.3479]], "relaxed_in": "r²SCAN", "starting_structure": "a calculated one from the Alexandria database"}, "ground_state": {"method": "r²SCAN", "program": "dft", "energy_above_hull_meV_per_atom": 25, "magnetic_order": "none"}, "notes_on_the_results": {"notes": ["The bands have a gap of 3.36 eV, against a gap of 3.39 eV without spin–orbit coupling.", "Within 0.3 eV of their top, the valence bands have maxima at the zone-boundary point k = (0, 0, 0.5) (one valley), at the zone-boundary point k = (0.5, 0.5, 0) (2 valleys, 0.11 eV lower), at the zone-boundary point k = (1, 0, −0.5) (one valley, 0.19 eV lower) and at a point near k = (0.36, 0, −0.54) (one valley, 0.19 eV lower). Here k is in the reciprocal axes of the conventional cell. Valleys with a barrier of under 15 meV between them count as one.", "The highest power factor is sought among the dopings of 10¹⁷ to 10²¹ per cm³ that give the coefficient the carriers' own sign, and leave the Fermi level within 0.5 eV of the gap. At 300, 600 and 900 K it is still rising at one of those limits.", "The remaining notes are on the crystal's structure and ground state.", "The crystal lies 25 meV per atom above another structure of this formula, one from the Materials Project in space group P1."]}, "run_times": {"this_property": ["r²SCAN+SOC single point with band energies, 2 runs (10 atoms, 4×4×4 k-mesh): 18 s (bands at 88 k-points) and 23 s (bands at 130 k-points) on 16 vCPUs (AMD EPYC).", "BoltzTraP2, band interpolation and Boltzmann transport (10 atoms, 12 bands, 178 irreducible k-points): 5 s on 4 vCPUs (AMD EPYC).", "BoltzTraP2, band interpolation and search for valleys (10 atoms, 12 bands, 178 irreducible k-points): 2 s on 4 vCPUs (AMD EPYC).", "Together these used 11 vCPU-minutes."]}}